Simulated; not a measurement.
{"film": "Ni", "face": "Ni(111)", "precursor": "Ni(EtCp)2", "co_reactants": ["N2H4"], "abbreviations": {"EtCpH": "1-ethylcyclopentadiene, C7H10", "EtCp": "ethylcyclopentadienyl, C7H9"}, "about": "A calculated cycle of thermal atomic layer deposition (ALD), in growth on one face of the film itself, so it says nothing of nucleation on another material. Its values are calculated, and use a measurement only where they say so. The precursor and the process may never have been tried, and volatility wasn't calculated. * marks an adsorbed species, (g) a gas and (s) a solid. Formulas show which atoms are joined, and no multiple bonds.", "caveat": "In rev-vdW-DF2's tests of this slab with Cl, CO and an adatom, a finer k-mesh than the energies' moved an energy of adsorption by up to 0.01 eV (0.8%), a wider cell (where the site was the same) by 0.007 eV (0.4%), and more held layers by 0.01 eV (0.6%), where the percentages are of those energies' mean size. r²SCAN+rVV10 makes the clean slab a stronger magnet than rev-vdW-DF2 does (0.81 μB an atom against 0.65), and can stand apart on it: counted from CH₄ and H₂, it puts a C atom 0.48 eV higher, against at most 0.13 on the pure metals without spin.", "series": ["Thermal ALD on Ni(111) with N2H4, in which the metal's precursor changes", "Thermal ALD on Ni(111) from Ni(EtCp)2, in which the co-reactant changes", "Thermal ALD from Ni(EtCp)2 and N2H4, in which the film or its face changes"], "conditions": "Ni(EtCp)2 at 10 Pa for 2 s, then N2H4 at 100 Pa for 10 s, each followed by 5 s in vacuum.", "method": {"slab": "The slab was cut from the crystal at rev-vdW-DF2's lattice (a = 3.497 Å), and is 6.1 Å thick, with its lowest 50% of atoms held. It's a magnet in rev-vdW-DF2, with up to 0.7 μB on an atom, and the learned potentials that proposed its structures take no spin.", "dft": "Plane-wave PAW DFT in our DFT code. Each adsorbed fragment and each step was calculated alone on a slab about 11 to 14 Å wide. Learned potentials proposed poses and paths, and rev-vdW-DF2 gave the structures and the adsorbates' harmonic vibrations. r²SCAN+rVV10, optB88-vdW and RPBE are single points on those. optB88-vdW is close kin to rev-vdW-DF2, so their agreement shows little. RPBE has no dispersion, and can leave a molecule unbound on those structures, which acts as a false barrier to its landing, so its kinetics means little for bulky precursors.", "network": "The steps were listed by rule: the loss of each ligand, the scissions of small fragments, chosen transfers of H and of ligands, and the ways to volatile products. A step outside that list may be faster. A metal complex or silane that any of our cycles doses is taken only in the pose in which it lands, even where a step makes it on the face. Some have a form that is lower by 0.2 to about 2 eV, so such a step can be far too slow. A larger ligand breaks down only by the one or two routes that a rough search with the learned potential PET-MAD found easiest, and takes H in one order. That choice matters: for one Ru precursor, adding other cycles' carbon fragments cut the growth 7 to 600 times, and the precursor's own deposition thousands of times.", "rates": "Harmonic transition-state theory, on the adsorbates' own modes less a saddle's lowest, with those under 50 cm⁻¹ raised to that, and ideal gases with their full entropy. There's no tunnelling, and equivalent paths count once. Diffusion and a molecule's landing in its adsorbed state are assumed to have no barrier. An atom joins or leaves a solid, with no barrier, as a bare adatom. On a flat face a lone one usually lies well above the solid, so the last ligand may leave more easily at a real step or island. A metal atom can also do so with one of the face's O, as at a kink, and in a further run with one halogen. Either can give etching, which may or may not be real. Where DFT's layers of a compound film's own elements, or of Al or Zn, gather into islands, atoms also pass straight between those and the solids, which can speed etching as well as growth, though a step's values are a lone adatom's. Other atoms first have to leave theirs.", "simulation": "Our own mean-field rate equations, with 15 sites a nm² and nothing fitted to measurements, ran from the clean face for up to 100 cycles. Residues can go on building up for thousands, so even a growth that isn't marked as still changing may later fall, or stop. By-products never return, one with a metal, Si or B but no C or H leaves no faster than its vapour pressure in that functional allows (where it isn't also a reactant, and the calculated solids and 100 Pa of O2 can make it up; RPBE's is often many powers of ten above the others', and can give false etching), and the face keeps its structure. In a cycle, residues stay on top and block the face, and a solid that their chemical potentials favour is only noted. The precursor was also run by itself, on the steps that all its cycles on this face share, and once more with its metal's carbides, nitrides, oxides and phosphides free to grow and one atomic layer of the film within reach. Any carbon of its own can also become graphite, with no barrier, in a third such run, and in no other. In those three its own O, and its N except on a nitride, are crowded as its other fragments are. No other solid has a surface of its own, so the model can miss the growth of an oxide that ends a real window. The cycles ended sooner only where they repeated exactly, or were very slow to integrate. Any others are marked as still changing if their deposit varied by over 5% plus 0.005 atoms a nm² in the last 30, unless they swing. A swing's mean can depend on the time steps. Bare foreign adatoms that are under 1e-20 a site name no solid, unless the face also holds islands of them, or bare carbon chains.", "crowding": "A fragment's binding weakens as in DFT's layers of it, or of one with the same two or more atoms other than H, and steeply beyond the densest, which a small cell can make too sharp for a large ligand. Any other, and NH3, is raised by the layer's spreading pressure times its van der Waals footprint, and if it's volatile by at most its binding. Any attraction in DFT's layers is left out, unless single atoms gather into islands. A gas with a calculated vapour pressure counts as volatile above 1e-4 Pa, a sharp switch that can itself start or stop the growth. Only this cycle's own layers lend their curves, so another cycle on this face may crowd the same fragment differently. A molecule that may lie on top of the layer takes almost no room, so one that evaporates slowly can pile up past a layer. A metal complex's saddle is raised as its reactants are, and any other by the mean of its two sides. There are no hydrogen bonds between unlike species, so NH3 and H2O are hindered too much. In 5678 of our rev-vdW-DF2 calculations of a fragment or a saddle in a layer of another, made after this rule was chosen, the mean rise was 0.52 eV, and 0.80 eV by this rule, whose mean error was 0.50 eV (77% of the rises' mean size). 40% of those layers were of O, CO, Cl or F, and 75% on pure metals. A full layer can jam, since a step's products need their whole size in it, which can give a false lack of growth. Growth can be very sensitive to those sizes: making one residue 7% smaller cut one cycle's a hundredfold, and giving fragments that differ only in H their own sizes, in place of one, moved some onsets by over 200 K, in several functionals alike. The model also assumes that H crowds only H, that bare metal atoms crowd only each other, that a co-reactant's own O, N, halogen, Si, B, Al or Zn species crowd only each other (but for O beside a halide or oxide precursor), and that all the rest crowd each other. In DFT's layers those groups do crowd each other. The assumption stands in for a real layer's defects and for reactions on top of it, so the groups' amounts can add up to more than a real face holds. One further run has a single group. Where a layer was calculated in two cells, and its lone fragment binds more strongly in the wider one than in the narrower, that gain is left out, as is any smaller repulsion."}, "checks_against_measurements": ["This model missed our pass mark against published processes (70% of each outcome right, and temperatures within 50 K, better than guessing their median and 75% in order). So did an earlier version, whose cases guided its changes. It ran at its own doses, on flat faces, and is fitted to no case, but wasn't built blind to any. Growth counted, self-limited or not, at any temperature that the paper tried, unless one foreign solid stayed favoured. The figures are rev-vdW-DF2's. Its new cases are too few for a pass. Of 6 processes that grew the metal, it grew it in 3, but all of those are just old cases with one more dose. In 6 that grew an oxide or a nitride, it grew no metal, but nothing else either. For 7 precursors, its temperatures of decomposition were a mean 219 K from the published ones (42% of the absolute temperature; +162 K with its sign), or 120 K (23%; +40 K) if their carbon can become graphite, against 85 K for guessing their median. Many of the published ones are only upper bounds, and one is disputed. On the old cases, which are no test of the changes, it grew the metal in 19 of the 24 that did (RPBE in 4, and rev-vdW-DF2 in 2 if every adsorbate crowds every other), and wrongly in 3 of the 11 that didn't. It was off by 78 K (16%; +58 K) in 18 lowest reported temperatures of growth, against 47 K for guessing, and by 267 K (50%; +255 K) in 8 of decomposition, or 126 K (24%; +37 K) with graphite, against 86 K. Temperatures outside 50 to 650 °C count as those ends, and without graphite 9 of the 15 precursors didn't decompose below 650 °C. Most of the processes that grew the metal burn the ligands of Ru, Rh or Ir, and none confirms the model's growth from a chloride, or of a silicide or an aluminide.", "The model also missed our pass mark on published processes for Co, Cu, Ni, Pt, W and four nitrides, with no silicide or aluminide among them. They were listed beforehand, but the model was then changed after runs on closely related cycles, and a few weren't calculated. In rev-vdW-DF2 it grew the metal in 13 of 15 that did (7 if every adsorbate crowds every other, and 4 in RPBE), though two of those were only a Cu precursor's own decomposition. The count stayed at 13 until more of nitrogen's steps were added, which made it 14, but that came after these results had been seen, so the gain is no test. It grew the metal in just 2 of 12 more that had been set aside as poorer tests. It grew a conducting nitride in 2 of 10 that did, and only from 450 °C. Of 28 that gave an oxide, another nitride or nothing, it wrongly grew the conductor in 11 (4 with that crowding), and nothing in 14. With O₂ or O₃ as the only co-reactant, all 12 processes of Co, Cu, Ni and W really gave oxides, but it gave the metal in 7. It was off by a mean 122 K (23% of the absolute temperature; +89 K with its sign) in 11 lowest reported temperatures of growth, most of all on the nitrides, against 79 K for guessing their median. In 11 temperatures of decomposition, many only bounds and none on Cu or Ni, it was off by 264 K (51%; +264 K), or 135 K (26%; +84 K) with graphite, against 66 K. Those figures count as 650 °C the 2 that didn't grow below that, and the 7 that didn't decompose (1 with graphite).", "Against the tabulated enthalpies of 26 whole reactions of 12 precursors (halides, carbonyls and RuO₄), for each molecule of precursor, the mean absolute error was 1.57 eV (47% of the mean size) in rev-vdW-DF2, 1.59 (47%) in r²SCAN+rVV10, 1.94 (57%) in optB88-vdW and 1.76 (52%) in RPBE. Every one was too far uphill in every method, so the methods' spread doesn't show this error. VASP repeated three of them in all but RPBE, and was a further 0.05 to 0.36 eV uphill (2% to 13% of the error). In rev-vdW-DF2, 93 differences between them of over 0.3 eV (5.1 on average) were 15% off, and 95% had the right sign. So rev-vdW-DF2 missed our pass mark (0.5 eV and 15%). For 3 that burn two precursors' ligands, the mean absolute error was 5.53 eV (8.9% of the mean size) in rev-vdW-DF2, 4.46 (7.1%) in r²SCAN+rVV10, 5.67 (9.1%) in optB88-vdW and 4.88 (7.8%) in RPBE. So rev-vdW-DF2 missed our pass mark (the same).", "Against 15 barriers of small molecules on Ru, Rh, Ir and NiAl, derived from measurements (three are those of functionals that match molecular beams, one of them RPBE), the mean absolute error was 0.41 eV (46% of the mean size) in rev-vdW-DF2, 0.50 (55%) in r²SCAN+rVV10, 0.35 (39%) in optB88-vdW and 0.16 (18%) in RPBE. On average rev-vdW-DF2 put the 7 from the gas 0.56 eV (77%) too low, the 5 splittings on the surface 0.29 eV (31%) too low and the 3 recombinations 0.28 eV (22%) too high. In rev-vdW-DF2, 29 differences between them of over 0.2 eV (0.87 on average) were 58% off, and 86% had the right sign. So rev-vdW-DF2 missed our pass mark (0.2 eV and 25%, with differences under 50% off and 85% right in sign). RPBE met it. Trends between faces are barely tested. No measured case had a halogen, a precursor or a large ligand, or was on Mo or a silicide.", "Against 9 binding energies of H, O and small molecules on Ru, Rh and Ir, derived from measurements, the mean absolute error was 0.33 eV (29% of the mean size) in rev-vdW-DF2, 0.49 (43%) in r²SCAN+rVV10, 0.33 (29%) in optB88-vdW and 0.29 (25%) in RPBE. In rev-vdW-DF2, all of them were too strong. RPBE's error is mostly that of NH₃ and two alkanes, which it binds too weakly or not at all. In rev-vdW-DF2, 7 differences between them of over 0.2 eV (0.61 on average) were 25% off, and 100% had the right sign. So rev-vdW-DF2 missed our pass mark (0.2 eV and 25%, with differences under 50% off and 85% right in sign). Trends between faces are barely tested. No measured case had a halogen, a precursor or a large ligand, or was on Mo or a compound."], "this_network": {"fragments": 59, "steps": {"with a saddle": 79, "with an estimated top": 3}, "layers": 12}, "how_steps_are_given": "Each functional's list is the reaction energy and the barrier (electronic, in eV), and log10 of the rate constant per second at 200, 300 and 400 °C. All are for the bare face, and count from reactants that lie apart, so crowding changes them. A rate is the constant times each reactant's coverage, and a landing's is for one site at its dose's pressure. The bonds and the prefactor are rev-vdW-DF2's, and the prefactor goes with the electronic barrier at 300 °C. The lists of fastest steps rank only scissions, chosen transfers and desorption, and not additions or most other reverse steps, which may be faster.", "cycle": {"simulation": "rev-vdW-DF2's at 375 °C", "outcome": "self-limited growth", "its last cycle's balance for each Ni atom, to two figures, without traces but with side reactions, which an endless supply of gas can make huge": "Ni(EtCp)2(g) + 3000 N2H4(g) → Ni(s) + 3.2 NHNH(g) + 14 HCN(g) + 6100 H2(g) + 3000 N2(g) + 0.096 NH3(g)", "route": "One closed route along that cycle's net flows, for one unit of Ni. Others run beside it, so its net reaction needn't be the balance.", "net": {"reaction": "Ni(EtCp)2(g) + 7 N2H4(g) → Ni(s) + 14 HCN(g) + 16 H2(g)", "electronic energy, and free energy at 200, 300 and 400 °C with each gas at 1 bar, in eV": {"rev-vdW-DF2": [16.55, -2.51, -5.55, -8.65], "r²SCAN+rVV10": [19.23, 0.17, -2.88, -5.97], "optB88-vdW": [15.12, -3.94, -6.99, -10.08], "RPBE": [13.71, -5.34, -8.39, -11.49]}, "agreement": "The functionals agree on the sign at 300 °C, where they differ by up to 5.51 eV, or 93% of its mean size.", "by_other_methods": {"about": "Enthalpy at 298 K, partly from measurement. The gases and the solid's free atoms are in each method, in Gaussians, with rev-vdW-DF2's vibrations. The atoms condense by their elements' measured enthalpies of sublimation (CRC Handbook, 2000), and a compound forms from its elements in rev-vdW-DF2. It has no spin–orbit coupling, whose lowering of a heavy atom would put deposition further downhill. No rate or simulation uses it. Against the tabulated enthalpies of 12 reductions of gaseous halides and oxides by H₂, the mean absolute error was 0.46 eV (20% of the mean size) in ωB97M-V, 0.55 (23%) in ωB97M(2) and 0.35 (15%) in CCSD(T). So ωB97M-V missed our pass mark (0.5 eV and 15%). On the 26 reactions by which the slabs' methods were checked, the mean absolute error was 0.72 eV (21% of the mean size) in ωB97M-V, 0.85 (25%) in ωB97M(2) and 0.32 (9.4%) in CCSD(T). On the 3 that burn ligands, the mean absolute error was 1.68 eV (2.7% of the mean size) in ωB97M-V, 1.68 (2.7%) in ωB97M(2) and 0.32 (2.1%) in CCSD(T) (on the 1 that gave a value). No scored case had Rh or Ir. The double hybrid ωB97M(2) can break down on Ni and Co complexes: it gives 4.0 eV for Ni(CO)4 → Ni + 4 CO, over twice CCSD(T)'s 1.9. No scored case had Co.", "enthalpy_at_25_°C_eV": {"ωB97M-V": 11.88, "ωB97M(2)": 11.37}}}, "doses": [{"dose": "Ni(EtCp)2", "sum": "Ni(EtCp)2(g) → Ni(s) + 14/5 CCHCHCHC* + 24/5 H2(g)", "steps": [{"step": "Ni(EtCp)2(g) → Ni(EtCp)2*", "rev-vdW-DF2": [-2.01, 0.0, 3.7, 3.7, 3.6], "r²SCAN+rVV10": [-1.93, 0.0, 3.7, 3.7, 3.6], "optB88-vdW": [-2.01, 0.0, 3.7, 3.7, 3.6], "RPBE": [0.13, 0.13, -4.0, -3.6, -3.4]}, {"step": "Ni(EtCp)2* → Ni(cyclo[C(CHCH3)CHCHCHCH])(EtCp)* + H*", "rev-vdW-DF2": [-1.76, 0.45, 9.6, 10.2, 10.7], "r²SCAN+rVV10": [-1.85, 0.47, 9.5, 10.1, 10.6], "optB88-vdW": [-1.5, 0.59, 8.2, 9.1, 9.7], "RPBE": [-0.08, 0.79, 6.1, 7.3, 8.2], "bonds_at_the_saddle": "C–H 1.46 Å", "log10_prefactor": 14.2}, {"step": "Ni(cyclo[C(CHCH3)CHCHCHCH])(EtCp)* → Ni(EtCp)* + cyclo[C(CHCH3)CHCHCHCH]*", "rev-vdW-DF2": [-0.31, 8.8, 9.6, 10.2], "r²SCAN+rVV10": [-0.16, 0.47, 7.8, 8.8, 9.5], "optB88-vdW": [-0.51, 0.21, 10.7, 11.1, 11.5], "RPBE": [-1.31, 0.09, 11.9, 12.1, 12.3], "bonds_at_the_saddle": "Ni–C 2.59 Å", "log10_prefactor": 13.0}, {"step": "Ni(EtCp)* → Ni* + (EtCp)*", "note": "Its top is the highest of several saddles.", "rev-vdW-DF2": [0.25, 0.63, 6.3, 7.3, 8.1], "r²SCAN+rVV10": [0.35, 0.67, 5.9, 6.9, 7.7], "optB88-vdW": [0.36, 0.71, 5.4, 6.6, 7.4], "RPBE": [0.85, 1.39, -1.8, 0.6, 2.4], "bonds_at_the_saddle": "Ni–C 2.78 Å", "log10_prefactor": 12.9}, {"step": "(EtCp)* → cyclo[C(CHCH3)CHCHCHCH]* + H*", "rev-vdW-DF2": [-0.3, 0.35, 10.4, 10.8, 11.1], "r²SCAN+rVV10": [-0.27, 0.36, 10.3, 10.7, 11.0], "optB88-vdW": [-0.25, 0.43, 9.5, 10.1, 10.5], "RPBE": [0.04, 0.65, 7.2, 8.2, 8.8], "bonds_at_the_saddle": "C–H 1.45 Å", "log10_prefactor": 13.9}, {"step": "cyclo[C(CHCH3)CHCHCHCH]* → cyclo[C(CHCH2)CHCHCHCH]* + H*", "times": "2", "rev-vdW-DF2": [-0.19, 0.54, 8.6, 9.3, 9.9], "r²SCAN+rVV10": [0.45, 9.5, 10.1, 10.6], "optB88-vdW": [-0.06, 0.68, 7.0, 8.1, 8.8], "RPBE": [0.11, 0.76, 6.2, 7.4, 8.2], "bonds_at_the_saddle": "C–H 1.42 Å", "log10_prefactor": 14.1}, {"step": "cyclo[C(CHCH2)CHCHCHCH]* → cyclo[C(CHCH)CHCHCHCH]* + H*", "times": "2", "rev-vdW-DF2": [-0.01, 0.61, 7.6, 8.6, 9.3], "r²SCAN+rVV10": [-0.03, 0.65, 7.2, 8.2, 8.9], "optB88-vdW": [0.05, 0.68, 6.9, 8.0, 8.7], "RPBE": [0.09, 0.71, 6.6, 7.7, 8.5], "bonds_at_the_saddle": "C–H 1.73 Å", "log10_prefactor": 14.0}, {"step": "cyclo[C(CHCH)CHCHCHCH]* → cyclo[C(CHC)CHCHCHCH]* + H*", "times": "2", "rev-vdW-DF2": [-0.04, 0.58, 8.1, 9.0, 9.6], "r²SCAN+rVV10": [0.05, 0.62, 7.6, 8.6, 9.3], "optB88-vdW": [-0.01, 0.61, 7.7, 8.7, 9.4], "RPBE": [0.02, 0.64, 7.4, 8.4, 9.2], "bonds_at_the_saddle": "C–H 1.77 Å", "log10_prefactor": 14.1}, {"step": "cyclo[C(CHC)CHCHCHCH]* → CHCHCHCHCCHC*", "times": "2", "rev-vdW-DF2": [0.61, 0.86, 4.5, 6.0, 7.1], "r²SCAN+rVV10": [0.55, 0.95, 3.5, 5.2, 6.4], "optB88-vdW": [0.67, 0.94, 3.7, 5.4, 6.5], "RPBE": [0.71, 0.96, 3.5, 5.2, 6.4], "bonds_at_the_saddle": "C–C 2.02 Å", "log10_prefactor": 13.6}, {"step": "CHCHCHCHCCHC* → CCHCHCHCCHC* + H*", "times": "2", "rev-vdW-DF2": [-0.1, 0.5, 8.9, 9.7, 10.3], "r²SCAN+rVV10": [-0.09, 0.49, 8.9, 9.7, 10.3], "optB88-vdW": [-0.1, 0.52, 8.6, 9.5, 10.1], "RPBE": [-0.09, 0.53, 8.5, 9.4, 10.0], "bonds_at_the_saddle": "C–H 1.70 Å", "log10_prefactor": 14.1}, {"step": "CCHCHCHCCHC* → CCHCHCHC* + CHC*", "times": "2", "rev-vdW-DF2": [-0.25, 0.89, 4.8, 6.4, 7.5], "r²SCAN+rVV10": [-0.1, 1.02, 3.4, 5.2, 6.5], "optB88-vdW": [-0.3, 0.86, 5.1, 6.7, 7.7], "RPBE": [-0.55, 0.64, 7.4, 8.5, 9.3], "bonds_at_the_saddle": "C–C 1.98 Å", "log10_prefactor": 14.2}, {"step": "CHC* → CH* + C*", "times": "2/5", "rev-vdW-DF2": [0.44, 1.3, -0.6, 1.7, 3.4], "r²SCAN+rVV10": [0.66, 1.51, -2.8, -0.1, 1.8], "optB88-vdW": [0.42, 1.31, -0.7, 1.6, 3.3], "RPBE": [0.5, 1.35, -1.1, 1.3, 3.1], "bonds_at_the_saddle": "C–C 1.96 Å", "log10_prefactor": 13.2}, {"step": "CH* → C* + H*", "times": "2/5", "rev-vdW-DF2": [0.43, 1.3, 0.7, 3.0, 4.5], "r²SCAN+rVV10": [0.42, 1.27, 1.0, 3.2, 4.7], "optB88-vdW": [0.48, 1.36, 0.1, 2.5, 4.1], "RPBE": [0.58, 1.43, -0.7, 1.8, 3.5], "bonds_at_the_saddle": "C–H 1.73 Å", "log10_prefactor": 14.4}, {"step": "CHC* + C* → CCHC*", "times": "4/5", "rev-vdW-DF2": [-0.23, 1.04, 2.1, 4.0, 5.4], "r²SCAN+rVV10": [-0.21, 0.98, 2.7, 4.5, 5.8], "optB88-vdW": [-0.25, 1.03, 2.1, 4.1, 5.4], "RPBE": [-0.34, 0.99, 2.5, 4.4, 5.7], "bonds_at_the_saddle": "C–C 2.03 Å", "log10_prefactor": 13.1}, {"step": "CCHC* + CHC* → CCHCCHC*", "times": "4/5", "rev-vdW-DF2": [-0.48, 0.99, 2.5, 4.4, 5.7], "r²SCAN+rVV10": [-0.52, 1.02, 2.3, 4.2, 5.5], "optB88-vdW": [-0.52, 0.96, 2.9, 4.7, 6.0], "RPBE": [-0.51, 1.02, 2.2, 4.1, 5.5], "bonds_at_the_saddle": "C–C 2.15 Å", "log10_prefactor": 13.1}, {"step": "CCHCCHC* + H* → CCHCHCHC*", "times": "4/5", "rev-vdW-DF2": [-0.67, 0.56, 7.3, 8.4, 9.1], "r²SCAN+rVV10": [-0.57, 0.55, 7.4, 8.4, 9.2], "optB88-vdW": [-0.84, 0.58, 7.1, 8.2, 8.9], "RPBE": [-1.11, 0.56, 7.3, 8.3, 9.1], "bonds_at_the_saddle": "C–H 1.69 Å", "log10_prefactor": 13.3}, {"step": "2 H* → H2*, with no saddle by assumption", "times": "24/5", "note": "Many starts of H2* fell apart as they relaxed on the learned potential PET-MAD, so the simulation lets it split and rejoin with no saddle, beside any path that has one. DFT didn't test that.", "reaction_energy_eV": {"rev-vdW-DF2": 0.82, "r²SCAN+rVV10": 0.85, "optB88-vdW": 0.79, "RPBE": 0.76}}, {"step": "H2* → H2(g)", "times": "24/5", "rev-vdW-DF2": [0.26, 0.26, 11.8, 12.2, 12.4], "r²SCAN+rVV10": [0.35, 0.35, 10.9, 11.4, 11.7], "optB88-vdW": [0.2, 0.2, 12.5, 12.7, 12.9], "RPBE": [0.0, 0.0, 13.0, 13.1, 13.1], "log10_prefactor": 14.4}, {"step": "Ni* → Ni(s)", "reaction_energy_eV": {"rev-vdW-DF2": -1.17, "r²SCAN+rVV10": -1.26, "optB88-vdW": -1.11, "RPBE": -1.05}}]}, {"dose": "N2H4", "sum": "14/5 CCHCHCHC* + 7 N2H4(g) → 14 HCN(g) + 56/5 H2(g)", "steps": [{"step": "CCHCHCHC* → CCHCCHC* + H*", "times": "14/5", "rev-vdW-DF2": [0.67, 1.23, 1.3, 3.4, 4.8], "r²SCAN+rVV10": [0.57, 1.12, 2.5, 4.3, 5.6], "optB88-vdW": [0.84, 1.42, -0.7, 1.6, 3.3], "RPBE": [1.11, 1.68, -3.4, -0.6, 1.4], "bonds_at_the_saddle": "C–H 1.69 Å", "log10_prefactor": 14.2}, {"step": "CCHCCHC* → CCHC* + CHC*", "times": "14/5", "rev-vdW-DF2": [0.48, 1.47, -1.6, 1.1, 3.0], "r²SCAN+rVV10": [0.52, 1.54, -2.3, 0.5, 2.5], "optB88-vdW": [0.52, 1.48, -1.6, 1.1, 2.9], "RPBE": [0.51, 1.53, -2.2, 0.6, 2.6], "bonds_at_the_saddle": "C–C 2.15 Å", "log10_prefactor": 14.0}, {"step": "N2H4(g) → N2H4*", "times": "7", "rev-vdW-DF2": [-1.29, 0.0, 5.2, 5.1, 5.1], "r²SCAN+rVV10": [-1.46, 0.0, 5.2, 5.1, 5.1], "optB88-vdW": [-1.28, 0.0, 5.2, 5.1, 5.1], "RPBE": [-0.39, 0.0, 4.5, 4.0, 3.7]}, {"step": "CCHC* → CHC* + C*", "times": "14/5", "rev-vdW-DF2": [0.23, 1.26, 0.3, 2.6, 4.2], "r²SCAN+rVV10": [0.21, 1.19, 1.1, 3.3, 4.8], "optB88-vdW": [0.25, 1.28, 0.1, 2.5, 4.1], "RPBE": [0.34, 1.33, -0.3, 2.1, 3.8], "bonds_at_the_saddle": "C–C 2.03 Å", "log10_prefactor": 13.8}, {"step": "N2H4* → 2 NH2*", "times": "7", "rev-vdW-DF2": [-1.44, 0.54, 9.0, 9.8, 10.4], "r²SCAN+rVV10": [-1.59, 0.63, 8.0, 9.0, 9.7], "optB88-vdW": [-1.46, 0.48, 9.6, 10.3, 10.9], "RPBE": [-1.36, 0.51, 9.3, 10.1, 10.7], "bonds_at_the_saddle": "N–N 2.11 Å", "log10_prefactor": 14.5}, {"step": "NH2* → NH* + H*", "times": "14", "rev-vdW-DF2": [0.74, 7.2, 8.2, 9.0], "r²SCAN+rVV10": [-0.31, 0.8, 6.5, 7.7, 8.5], "optB88-vdW": [-0.32, 0.82, 6.3, 7.5, 8.3], "RPBE": [-0.23, 0.87, 5.7, 7.0, 8.0], "bonds_at_the_saddle": "N–H 1.36 Å", "log10_prefactor": 14.7}, {"step": "NH* → H* + N*", "times": "14", "rev-vdW-DF2": [0.29, 1.37, 0.8, 3.1, 4.7], "r²SCAN+rVV10": [0.36, 1.47, -0.3, 2.2, 3.9], "optB88-vdW": [0.32, 1.43, 0.2, 2.6, 4.3], "RPBE": [0.35, 1.4, 0.5, 2.8, 4.4], "bonds_at_the_saddle": "N–H 1.39 Å", "log10_prefactor": 15.1}, {"step": "CHC* + H* → C2H2*", "times": "28/5", "rev-vdW-DF2": [-0.31, 0.82, 5.1, 6.6, 7.7], "r²SCAN+rVV10": [-0.29, 0.84, 4.9, 6.5, 7.6], "optB88-vdW": [-0.34, 0.83, 4.9, 6.5, 7.6], "RPBE": [-0.39, 0.85, 4.8, 6.3, 7.5], "bonds_at_the_saddle": "C–H 1.77 Å", "log10_prefactor": 13.8}, {"step": "C2H2* → 2 CH*", "times": "28/5", "rev-vdW-DF2": [0.32, 1.07, 2.0, 4.0, 5.3], "r²SCAN+rVV10": [0.52, 1.18, 0.8, 2.9, 4.4], "optB88-vdW": [0.28, 1.07, 2.0, 4.0, 5.3], "RPBE": [0.31, 1.09, 1.8, 3.8, 5.2], "bonds_at_the_saddle": "C–C 1.90 Å", "log10_prefactor": 13.3}, {"step": "CH* → C* + H*", "times": "56/5", "values": "as above"}, {"step": "C* + N* → CN*", "times": "14", "rev-vdW-DF2": [-0.42, 1.44, -1.7, 1.0, 2.8], "r²SCAN+rVV10": [-0.78, 1.46, -1.9, 0.7, 2.6], "optB88-vdW": [-0.45, 1.45, -1.8, 0.9, 2.7], "RPBE": [-0.55, 1.4, -1.2, 1.3, 3.1], "bonds_at_the_saddle": "C–N 1.88 Å", "log10_prefactor": 13.6}, {"step": "CN* + H* → HCN*", "times": "14", "rev-vdW-DF2": [-0.07, 1.0, 3.3, 5.2, 6.5], "r²SCAN+rVV10": [0.06, 1.1, 2.3, 4.3, 5.7], "optB88-vdW": [-0.07, 1.02, 3.1, 5.0, 6.3], "RPBE": [-0.09, 1.0, 3.3, 5.2, 6.5], "bonds_at_the_saddle": "C–H 1.66 Å", "log10_prefactor": 13.9}, {"step": "HCN* → HCN(g)", "times": "14", "rev-vdW-DF2": [1.7, 1.7, -0.9, 2.2, 4.3], "r²SCAN+rVV10": [1.92, 1.92, -3.2, 0.3, 2.7], "optB88-vdW": [1.55, 1.55, 0.7, 3.5, 5.4], "RPBE": [0.83, 0.83, 8.3, 9.8, 10.8], "log10_prefactor": 17.1}, {"step": "2 H* → H2*, with no saddle by assumption", "times": "56/5", "values": "as above"}, {"step": "H2* → H2(g)", "times": "56/5", "values": "as above"}]}]}, "competing_reactions": {"fastest_steps_of_each_reactant_and_ligand": {"Ni(EtCp)2*": [{"step": "Ni(EtCp)2* → Ni(cyclo[C(CHCH3)CHCHCHCH])(EtCp)* + H*", "values": "as above"}, {"step": "Ni(EtCp)2* + H* → Ni(EtCp)* + EtCpH*", "note": "Its top isn't a converged saddle, but is held where a learned potential's was.", "rev-vdW-DF2": [-1.13, 9.0, 9.7, 10.2], "r²SCAN+rVV10": [-1.09, 0.27, 10.2, 10.7, 11.0], "optB88-vdW": [-1.18, 0.39, 8.9, 9.6, 10.1], "RPBE": [-0.79, 0.63, 6.4, 7.5, 8.3], "log10_prefactor": 13.1}, {"step": "Ni(EtCp)2* → Ni(EtCp)* + (EtCp)*", "note": "Its top isn't a converged saddle, but is held where a learned potential's was.", "rev-vdW-DF2": [-1.78, 0.51, 7.3, 8.1, 8.7], "r²SCAN+rVV10": [-1.74, 0.47, 7.8, 8.5, 9.0], "optB88-vdW": [-1.75, 0.6, 6.3, 7.3, 8.0], "RPBE": [-1.42, 1.02, 1.9, 3.7, 4.9], "log10_prefactor": 12.6}, {"step": "Ni(EtCp)2* → Ni(EtCp)2(g)", "rev-vdW-DF2": [2.01, 2.01, -2.1, 1.6, 4.1], "r²SCAN+rVV10": [1.93, 1.93, -1.3, 2.2, 4.7], "optB88-vdW": [2.01, 2.01, -2.2, 1.5, 4.1], "RPBE": [-0.13, 0.0, 13.0, 13.1, 13.1], "log10_prefactor": 19.2}], "N2H4*": [{"step": "N2H4* → 2 NH2*", "values": "as above"}, {"step": "N2H4* → NH2NH* + H*", "rev-vdW-DF2": [-0.51, 0.92, 6.0, 7.3, 8.2], "r²SCAN+rVV10": [-0.64, 1.0, 5.1, 6.6, 7.6], "optB88-vdW": [-0.47, 0.96, 5.5, 6.9, 7.9], "RPBE": [-0.36, 0.99, 5.2, 6.6, 7.7], "bonds_at_the_saddle": "N–H 1.57 Å", "log10_prefactor": 15.4}, {"step": "N2H4* → N2H4(g)", "rev-vdW-DF2": [1.29, 1.29, 4.2, 6.4, 7.9], "r²SCAN+rVV10": [1.46, 1.46, 2.3, 4.8, 6.6], "optB88-vdW": [1.28, 1.28, 4.3, 6.5, 8.0], "RPBE": [0.39, 0.39, 13.0, 13.1, 13.1], "log10_prefactor": 17.7}], "(EtCp)*": [{"step": "(EtCp)* → cyclo[C(CHCH3)CHCHCHCH]* + H*", "values": "as above"}]}, "the_precursor_alone": {"about": "One dose and purge of the precursor on the clean face at 400 °C, in rev-vdW-DF2's simulation.", "gases_given_off_less_taken_up_per_nm2": {"H2(g)": 8.6, "Ni(EtCp)2(g)": -1.8}, "left_on_each_nm2": {"CCHCHCHC*": 4.9, "CCHCCHC*": 0.082}, "one_of_its_routes": "Ni(EtCp)2(g) → Ni(s) + 14/5 CCHCHCHC* + 24/5 H2(g)", "steps": [{"step": "Ni(EtCp)2(g) → Ni(EtCp)2*", "values": "as above"}, {"step": "Ni(EtCp)2* → Ni(cyclo[C(CHCH3)CHCHCHCH])(EtCp)* + H*", "values": "as above"}, {"step": "Ni(cyclo[C(CHCH3)CHCHCHCH])(EtCp)* → Ni(EtCp)* + cyclo[C(CHCH3)CHCHCHCH]*", "values": "as above"}, {"step": "Ni(EtCp)* → Ni* + (EtCp)*", "values": "as above"}, {"step": "(EtCp)* → cyclo[C(CHCH3)CHCHCHCH]* + H*", "values": "as above"}, {"step": "cyclo[C(CHCH3)CHCHCHCH]* → cyclo[C(CHCH2)CHCHCHCH]* + H*", "times": "2", "values": "as above"}, {"step": "cyclo[C(CHCH2)CHCHCHCH]* → cyclo[C(CHCH)CHCHCHCH]* + H*", "times": "2", "values": "as above"}, {"step": "cyclo[C(CHCH)CHCHCHCH]* → cyclo[C(CHC)CHCHCHCH]* + H*", "times": "2", "values": "as above"}, {"step": "cyclo[C(CHC)CHCHCHCH]* → CHCHCHCHCCHC*", "times": "2", "values": "as above"}, {"step": "CHCHCHCHCCHC* → CCHCHCHCCHC* + H*", "times": "2", "values": "as above"}, {"step": "CCHCHCHCCHC* → CCHCHCHC* + CHC*", "times": "2", "values": "as above"}, {"step": "CHC* → CH* + C*", "times": "2/5", "values": "as above"}, {"step": "CH* → C* + H*", "times": "2/5", "values": "as above"}, {"step": "CHC* + C* → CCHC*", "times": "4/5", "values": "as above"}, {"step": "CCHC* + CHC* → CCHCCHC*", "times": "4/5", "values": "as above"}, {"step": "CCHCCHC* + H* → CCHCHCHC*", "times": "4/5", "values": "as above"}, {"step": "2 H* → H2*, with no saddle by assumption", "times": "24/5", "values": "as above"}, {"step": "H2* → H2(g)", "times": "24/5", "values": "as above"}, {"step": "Ni* → Ni(s)", "values": "as above"}]}, "by_thermodynamics": {"about": "Each reactant's most favourable overall reaction by itself or with the film, whatever its rate, among the calculated solids and this network's gases, by rev-vdW-DF2's free energy at 300 °C.", "Ni(EtCp)2": {"reaction": "Ni(EtCp)2(g) → Ni(s) + 19/2 C(s) + 9/2 CH4(g)", "electronic energy, and free energy at 200, 300 and 400 °C with each gas at 1 bar, in eV": {"rev-vdW-DF2": [-5.77, -7.82, -8.19, -8.54], "r²SCAN+rVV10": [-5.61, -7.66, -8.03, -8.39], "optB88-vdW": [-5.9, -7.95, -8.33, -8.68], "RPBE": [-4.84, -6.89, -7.26, -7.62]}, "agreement": "The functionals agree on the sign at 300 °C, where they differ by up to 1.07 eV, or 13% of its mean size."}, "N2H4": {"reaction": "N2H4(g) → 2 H2(g) + N2(g)", "electronic energy, and free energy at 200, 300 and 400 °C with each gas at 1 bar, in eV": {"rev-vdW-DF2": [-0.21, -1.88, -2.13, -2.38], "r²SCAN+rVV10": [-0.06, -1.73, -1.98, -2.23], "optB88-vdW": [-0.34, -2.0, -2.25, -2.51], "RPBE": [-0.4, -2.07, -2.32, -2.57]}, "agreement": "The functionals agree on the sign at 300 °C, where they differ by up to 0.34 eV, or 16% of its mean size."}}, "decomposition_in_the_gas": {"method": "Single points in Gaussian bases in our DFT code, on PBE0-D3(BJ) structures, for the single steps that a search with the learned potential OrbMol-v2 found likeliest. Saddles have transition-state theory's rates, and bonds that break without one a ceiling, from rejoining at every collision. The rates are for 10 Pa of the vapour in 100 Pa of N2, and are forward ones alone, so less is lost where the products rejoin. Surfaces, chains and routes of several steps aren't counted, and can be far faster. Against 5 measured rates of silanes' and aluminium alkyls' eliminations at high pressure, the rates were off by a mean factor of 18.1 in ωB97M-V, 19.8 in PBE0-D3(BJ) and 86.0 in r²SCAN-D4. As free-energy barriers, in ωB97M-V, 8 differences between them of over 0.2 eV (0.68 on average) were 29% off, and 100% had the right sign. So ωB97M-V missed our pass mark (tenfold, with differences under 50% off and 85% right in sign). No transition metal's rate was checked, nor the slowing at low pressure. These rates aren't in the simulation.", "Ni(EtCp)2": {"fastest_at_400_°C": "Ni(EtCp)2 → NiH(EtCp) + cyclo[C(CHCH3)CHCHCHCH]", "log10 of a ceiling on the calculated channels' forward rate per second at 200, 300 and 400 °C": {"ωB97M-V": [-12.8, -8.1, -4.6], "PBE0-D3(BJ)": [-11.4, -7.0, -3.7], "r²SCAN-D4": [-8.5, -4.0, -0.8], "ωB97M(2)": [-11.2, -6.0, -2.4]}}, "N2H4": {"fastest_at_400_°C": "N2H4 → 2 NH2", "doubts": ["The total lacks N2H4 → NHNH + H2, which has no rate but may be faster."], "log10 of a ceiling on the calculated channels' forward rate per second at 200, 300 and 400 °C": {"ωB97M-V": [-16.7, -11.6, -8.0], "PBE0-D3(BJ)": [-16.1, -11.1, -7.6], "r²SCAN-D4": [-13.5, -9.0, -5.9], "ωB97M(2)": [-16.8, -11.7, -8.1], "CCSD(T)": [-15.6, -10.7, -7.3]}}}}, "simulated_growth": {"about": "Simulated every 25 °C. Growth is the metal's atoms a nm² in the last cycle, and counts from 0.15. It's unlimited, as in chemical vapour deposition, if it's over 30 or if a dose of the precursor by itself still deposits over a quarter as much after 200 to 1,900 s of it, on the shared steps, which lack any traps or routes that this cycle's add. That deposit may then still be changing, by tenfold or more. What one reactant deposits otherwise is named at about that share, and etching is a net loss of the metal. Such rates assume an endless supply of gas. Self-limited growth needn't be saturated, since the cycle may clear the residues that stop a reactant by itself. A window is where growth is self-limited, the metal's share of the deposit is within 9 at.% of the film's, the precursor doesn't go on depositing with its residues, and no foreign solid is named. One is named only if it's favoured at the end of every dose (in unlimited growth, of the precursor's), among the elements and the incomplete set of compounds, nearly all binary, that were calculated. The face also has to hold over one atom a nm² of each of its foreign elements, even if only in whole ligands, so a solid may be favoured within a window too. Of several, the one that gains most for each of its atoms is named, though another may be more stable. Where the cycles swing, and no solid passes that test in all of them, one that passes it in over half of them is named. All four functionals put every checked deposition from a halide, a carbonyl or RuO4 too far uphill, by about half of its enthalpy's mean size, so a lack of growth, or etching, may be false even where they agree.", "doubt": "The precursor's carbon has no sink in the model's main runs, so any that stays shuts the face, and limits the growth by assumption. A lack of deposition by the precursor alone, or a window's upper end, is therefore no sign that it's stable. In the other limit, if its carbon can also become graphite with no barrier, which may be too easy, the precursor alone first goes on depositing at 350 °C in rev-vdW-DF2. Only bare C atoms and chains become graphite, so any other fragments can jam the face, and delay that by over 100 K. Near or below the simulated amounts of N*, DFT's layers rebuild the face or react, so their saturation is unsure, and a real face may go on reacting. Whether rev-vdW-DF2 has a window rests on which adsorbates are assumed to crowd each other.", "rev-vdW-DF2": {"outcomes": {"50 to 325 °C": "no growth of Ni, with solid C favoured", "350 to 650 °C": "self-limited growth"}, "°C": [100, 150, 200, 250, 300, 350, 400], "Ni in a cycle": [0, 0, 0, 0, 0, 1.8, 1.8], "Ni from the precursor alone, with no sink for its carbon": [0, 0, 0, 0, 0, 0, 0], "Ni from the precursor alone, if its residues can form solids, and its carbon graphite, with no barrier": [0, 0, 0, 0, 0, 2.5, 3.4], "C left in broken ligands by its first dose": [21, 21, 20, 25, 25, 25, 25], "at_325_°C_where_the_cycles_give_no_growth": {"left_on_each_nm2": {"CCHCHCHC*": 5.0, "N*": 4.7}, "most_limiting_step": "H2* → H2(g), in the dose and purge of N2H4. Its barrier on the bare face is 0.26 eV. Made ten times faster both ways, it raises the growth a few cycles later from 0.0021 to 0.83, the most of 44 tried that pile up no residue. Over the last 20 of 200 more cycles the mean growth is 0.82 with that haste, and 0.0021 without."}}, "r²SCAN+rVV10": {"outcomes": {"50 to 325 °C": "no growth of Ni, with solid C favoured", "350 to 375 °C": "self-limited growth, with solid C favoured", "400 to 650 °C": "self-limited growth"}, "°C": [100, 150, 200, 250, 300, 350, 400], "Ni in a cycle": [0, 0, 0, 0, 0, 0.48, 1.8], "Ni from the precursor alone, with no sink for its carbon": [0, 0, 0, 0, 0, 0, 0], "Ni from the precursor alone, if its residues can form solids, and its carbon graphite, with no barrier": [0, 0, 0, 0, 0, 2.5, 4.6], "C left in broken ligands by its first dose": [21, 21, 21, 25, 25, 25, 24], "at_325_°C_where_the_cycles_give_no_growth": {"left_on_each_nm2": {"N*": 5.8, "CCHCHCHC*": 4.7, "CCHCCHC*": 0.16, "NH*": 0.1}, "most_limiting_step": "H2* → H2(g), in the dose and purge of N2H4. Its barrier on the bare face is 0.35 eV. Made ten times faster both ways, it raises the growth a few cycles later from 0.049 to 0.11, the most of 37 tried that pile up no residue. Over the last 20 of 200 more cycles the mean growth is 0.11 with that haste, and 0.049 without."}}, "optB88-vdW": {"outcomes": {"50 to 325 °C": "no growth of Ni, with solid C favoured", "350 to 375 °C": "self-limited growth, with solid C favoured", "400 to 650 °C": "self-limited growth"}, "°C": [100, 150, 200, 250, 300, 350, 400], "Ni in a cycle": [0, 0, 0, 0, 0, 0.51, 1.8], "Ni from the precursor alone, with no sink for its carbon": [0, 0, 0, 0, 0, 0, 0], "Ni from the precursor alone, if its residues can form solids, and its carbon graphite, with no barrier": [0, 0, 0, 0, 0, 2.5, 2.8], "where_the_layer_swings_from_cycle_to_cycle_so_that_the_last_ones'_mean_is_given": "350 °C", "C left in broken ligands by its first dose": [21, 20, 19, 25, 25, 25, 25], "at_325_°C_where_the_cycles_give_no_growth": {"left_on_each_nm2": {"CCHCHCHC*": 5.0, "N*": 4.7}, "most_limiting_step": "H2* → H2(g), in the dose and purge of N2H4. Its barrier on the bare face is 0.20 eV. Made ten times faster both ways, it raises the growth a few cycles later from 0.0022 to 0.064, the most of 42 tried that pile up no residue. Over the last 20 of 200 more cycles the mean growth is 0.064 with that haste, and 0.0022 without."}}, "RPBE": {"outcomes": {"50 to 650 °C": "no growth of Ni"}, "°C": [100, 150, 200, 250, 300, 350, 400], "Ni in a cycle": [0, 0, 0, 0, 0, 0, 0], "Ni from the precursor alone, with no sink for its carbon": [0, 0, 0, 0, 0, 0, 0], "Ni from the precursor alone, if its residues can form solids, and its carbon graphite, with no barrier": [0, 0, 0, 0, 0, 0, 0], "C left in broken ligands by its first dose": [0, 0, 0, 0, 0, 0, 0], "at_400_°C_where_the_cycles_give_no_growth": {"left_on_each_nm2": {"N*": 1.8}, "most_limiting_step": "Ni(EtCp)2* → Ni(cyclo[C(CHCH3)CHCHCHCH])(EtCp)* + H*, in the dose and purge of Ni(EtCp)2. Its barrier on the bare face is 0.79 eV. Made ten times faster both ways, it raises the growth a few cycles later from 1.4e-07 to 1.5e-06, the most of 28 tried that pile up no residue. Over the last 20 of 200 more cycles the mean growth is 1.5e-06 with that haste, and 1.4e-07 without."}}, "rev-vdW-DF2, if every adsorbate crowds every other": {"50 to 425 °C": "no growth of Ni, with solid C favoured", "450 °C": "self-limited growth, with solid C favoured", "475 to 650 °C": "self-limited growth"}}, "one_simulated_cycle": {"about": "Cycle 3 of rev-vdW-DF2's simulation at 375 °C, on each nm². Only the largest amounts are given.", "doses": [{"dose": "Ni(EtCp)2", "gases_given_off_less_taken_up": {"H2(g)": 8.6, "Ni(EtCp)2(g)": -1.8, "HCN(g)": 0.021}, "left_after_its_purge": {"CCHCHCHC*": 4.9, "N*": 3.1, "CCHCCHC*": 0.054}}, {"dose": "N2H4", "gases_given_off_less_taken_up": {"H2(g)": 11000, "N2H4(g)": -5500, "N2(g)": 5400, "HCN(g)": 25, "NHNH(g)": 5.8, "NH3(g)": 0.17}, "left_after_its_purge": {"N*": 3.9}}]}, "simulated_window_up_to_400_°C": {"rev-vdW-DF2": "350 to 400 °C", "r²SCAN+rVV10": "400 °C", "optB88-vdW": "400 °C", "RPBE": "none", "agreement": "The functionals disagree on whether there is one.", "rev-vdW-DF2, if every adsorbate crowds every other": "none", "what the precursor's own deposition leaves of each window if its carbon can also become graphite with no barrier": {"rev-vdW-DF2": "none", "r²SCAN+rVV10": "none", "optB88-vdW": "none"}, "caveat": "Within rev-vdW-DF2's window, a long dose of the precursor by itself favours solid C. It might go on decomposing on that solid, which the model can't show, so a real window may end far lower.", "solids_within_a_cycle": "At 375 °C rev-vdW-DF2 favours solid C after Ni(EtCp)2, by 0.97 eV an atom; and Ni3N (which is unstable to its elements at 300 °C, and so stands for an impure film) after N2H4, by 0.10 eV an atom. The model keeps such atoms on top, for another dose to remove, so a real film may be less pure, or that solid.", "self-limited growth, without the window's other conditions": {"rev-vdW-DF2": "350 to 400 °C", "r²SCAN+rVV10": "350 to 400 °C", "optB88-vdW": "350 to 400 °C", "RPBE": "none"}}}